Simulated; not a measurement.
{"series": "XPS lines: the vacancy at site 95 in a stack of SiO₂ on Si(001) (model 3), and in stacks of the same bonding, by the stack's biaxial strain", "what_changes": "the stack's biaxial strain. The atom with the hole differs too, as each member says", "about": "These values are gathered from the members' own records, and the series may have further members that aren't given here. A pair of members is compared in the methods that have both. The methods disagree on it if two put it in opposite orders, each by more than any stated margin, and it's otherwise too close to tell if one is within that margin. Signs are counted likewise. A percentage is null where the mean size is within the margin. Agreement between methods doesn't show that they're right.", "quantities": [{"quantity": "the change that the defect makes in an atom's O 1s binding energy, in eV, with the defect in charge +1", "methods_and_checks": ["XPS binding energies by ΔSCF in VASP 6.6.1, with plane waves to 420 eV and PAW potentials, in the screened hybrid HSE06, the meta-GGA r²SCAN and the GGA PBEsol, each self-consistent. A binding energy is the total energy with one core electron taken from one atom, less the ground state's, with the atoms held. The valence electrons relax about the hole. The hole is spherical and has no spin, and the other core electrons are frozen, so there are no multiplets, spin–orbit splittings, satellites or widths. The structures were relaxed beforehand in our DFT code's HSE06. The runs have the one k-point (¼, ¼, ¼). The electron leaves the cell, and the hole's periodic images are removed by this study's own solution of Komsa and Pasquarello's model, with the layers' calculated optical permittivities. That leaves a lone hole at its nearest interface, with the thick layer on each side going on for ever, and with any layer of under 8.5 Å between them as it is. No layer has free carriers. The defect has the lowest form that a search found near its site, from starts that were built by rule or proposed by learned potentials. It's named as it was built, and its bonds show what it became. Only a few of the added and near atoms have a hole. Most near ones were picked for a bond to an added atom or for the largest change of their potential in our DFT code, so they aren't typical. Each charge has the spin that a search for lower electronic states found in our DFT code, and keeps it with the hole. Of the charges that stayed at the defect, those given are up to three that HSE06 has lowest as the Fermi level crosses the gap of Si, with the one at its top, and the neutral one of a bare O vacancy. None under −4 was tried, and those over +4 only for some impurities and added protons. The defect's own images are removed by that model too, with static permittivities, and its cell is lined up with the clean stack at the far atoms. Each binding energy is calculated as a difference from the same line in a gas, and put on an absolute scale by the measured O 1s at 539.9 eV in H₂O (as given in Huang, J. Chem. Theory Comput., 20, 7990, 2024). A shift uses no measured value. The valence edge of Si is its bulk's, at the layer's middle in the clean stack, in each functional's own bands, and a crystal's includes spin–orbit coupling. Its distance from this cell's last filled level is our DFT code's, with r²SCAN's for PBEsol. A measurement from the Fermi level is higher by that level's height over the edge. Against measurements, this study's HSE06 values (r²SCAN's at metals) were off on average by 0.32 eV (28.4%) in 55 shifts of atoms at interfaces or defects (with the right sign in 50 of the 51 of 0.3 eV or more), 0.33 eV (12.1%) in 16 shifts between layers (with the right sign in 16 of the 16 of 0.3 eV or more) and 0.42 eV (42% of a typical shift of 1 eV) in 38 lines counted from another element's or from a metal's Fermi level. Our marks are 25% with nine right signs in ten for each of the first two groups, and 0.5 eV for the third. By those, the first misses. Without GeO₂'s values, whose miss led us to change Ge's PAW file, the first group was 0.29 eV (26.6%) off, and the first misses. 49 more measured values have no calculated one. A measured peak's assignment to a bonding is itself often inferred, and some were measured on another shell, as Ga's and Ge's 3d. Of the shifts in the first two groups, O's 12 were 0.50 eV (32.1%) off. As a test of the frozen core, HSE06's shifts between gas molecules were set against all-electron ΔSCF in PySCF: O 1s was, on average over 15 shifts, 0.02 eV (1%) off. Each value is one atom's, in one small model, and atoms of one bonding differ by a few tenths of an eV in a glass. The core is frozen but for the hole."], "members": [{"member": "+1.5%: a vacancy of Si (built at Si95), 2.1 Å into the Si from interface 1: O208, 1.1 Å from the defect's centre, with bonds to two Si", "note": "With the defect in charge +1, a neighbouring Si has moved into the vacant site; O208 lies 2.6 Å from its own site in the clean stack; Si98 has moved onto the site of Si95.", "HSE06": 0.24, "r²SCAN": 0.21, "PBEsol": 0.17}, {"member": "-1.5%: a vacancy of Si (built at Si95), 2.1 Å into the Si from interface 1: O208, 2.9 Å from the defect's centre, with bonds to two Si", "HSE06": 0.27, "r²SCAN": 0.19}], "agreement": {"margin": 0.1, "all methods": {"on_each_member's_sign": {"agree": 2, "disagree": 0}, "on_each_pair's_order": {"agree": 0, "disagree": 0, "too_close_to_tell": 1}}, "r²SCAN against HSE06": {"on_each_member's_sign": {"agree": 2, "disagree": 0}, "on_each_pair's_order": {"agree": 0, "disagree": 0, "too_close_to_tell": 1}, "mean_difference": -0.055, "mean_absolute_difference_as_percent_of_the_mean_size": 21.6, "mean_absolute_difference_in_changes_between_members_as_percent_of_their_mean_size": null}}}, {"quantity": "the change that the defect makes in an atom's O 1s binding energy, in eV, with the defect in charge 0", "methods_and_checks": ["XPS binding energies by ΔSCF in VASP 6.6.1, with plane waves to 420 eV and PAW potentials, in the screened hybrid HSE06, the meta-GGA r²SCAN and the GGA PBEsol, each self-consistent. A binding energy is the total energy with one core electron taken from one atom, less the ground state's, with the atoms held. The valence electrons relax about the hole. The hole is spherical and has no spin, and the other core electrons are frozen, so there are no multiplets, spin–orbit splittings, satellites or widths. The structures were relaxed beforehand in our DFT code's HSE06. The runs have the one k-point (¼, ¼, ¼). The electron leaves the cell, and the hole's periodic images are removed by this study's own solution of Komsa and Pasquarello's model, with the layers' calculated optical permittivities. That leaves a lone hole at its nearest interface, with the thick layer on each side going on for ever, and with any layer of under 8.5 Å between them as it is. No layer has free carriers. The defect has the lowest form that a search found near its site, from starts that were built by rule or proposed by learned potentials. It's named as it was built, and its bonds show what it became. Only a few of the added and near atoms have a hole. Most near ones were picked for a bond to an added atom or for the largest change of their potential in our DFT code, so they aren't typical. Each charge has the spin that a search for lower electronic states found in our DFT code, and keeps it with the hole. Of the charges that stayed at the defect, those given are up to three that HSE06 has lowest as the Fermi level crosses the gap of Si, with the one at its top, and the neutral one of a bare O vacancy. None under −4 was tried, and those over +4 only for some impurities and added protons. The defect's own images are removed by that model too, with static permittivities, and its cell is lined up with the clean stack at the far atoms. Each binding energy is calculated as a difference from the same line in a gas, and put on an absolute scale by the measured O 1s at 539.9 eV in H₂O (as given in Huang, J. Chem. Theory Comput., 20, 7990, 2024). A shift uses no measured value. The valence edge of Si is its bulk's, at the layer's middle in the clean stack, in each functional's own bands, and a crystal's includes spin–orbit coupling. Its distance from this cell's last filled level is our DFT code's, with r²SCAN's for PBEsol. A measurement from the Fermi level is higher by that level's height over the edge. Against measurements, this study's HSE06 values (r²SCAN's at metals) were off on average by 0.32 eV (28.4%) in 55 shifts of atoms at interfaces or defects (with the right sign in 50 of the 51 of 0.3 eV or more), 0.33 eV (12.1%) in 16 shifts between layers (with the right sign in 16 of the 16 of 0.3 eV or more) and 0.42 eV (42% of a typical shift of 1 eV) in 38 lines counted from another element's or from a metal's Fermi level. Our marks are 25% with nine right signs in ten for each of the first two groups, and 0.5 eV for the third. By those, the first misses. Without GeO₂'s values, whose miss led us to change Ge's PAW file, the first group was 0.29 eV (26.6%) off, and the first misses. 49 more measured values have no calculated one. A measured peak's assignment to a bonding is itself often inferred, and some were measured on another shell, as Ga's and Ge's 3d. Of the shifts in the first two groups, O's 12 were 0.50 eV (32.1%) off. As a test of the frozen core, HSE06's shifts between gas molecules were set against all-electron ΔSCF in PySCF: O 1s was, on average over 15 shifts, 0.02 eV (1%) off. Each value is one atom's, in one small model, and atoms of one bonding differ by a few tenths of an eV in a glass. The core is frozen but for the hole."], "members": [{"member": "+1.5%: a vacancy of Si (built at Si95), 2.1 Å into the Si from interface 1: O208, 2.2 Å from the defect's centre, with bonds to two Si", "note": "With the defect in charge 0, a neighbouring Si has moved into the vacant site; O208 lies 2.1 Å from its own site in the clean stack.", "HSE06": -0.54, "r²SCAN": -0.56, "PBEsol": -0.5}, {"member": "-1.5%: a vacancy of Si (built at Si95), 2.1 Å into the Si from interface 1: O208, 2.9 Å from the defect's centre, with bonds to two Si", "HSE06": -0.31, "r²SCAN": -0.32, "PBEsol": -0.3}], "agreement": {"margin": 0.1, "all methods": {"on_each_member's_sign": {"agree": 2, "disagree": 0}, "on_each_pair's_order": {"agree": 1, "disagree": 0}}, "r²SCAN against HSE06": {"on_each_member's_sign": {"agree": 2, "disagree": 0}, "on_each_pair's_order": {"agree": 1, "disagree": 0}, "mean_difference": -0.015, "mean_absolute_difference_as_percent_of_the_mean_size": 3.5, "mean_absolute_difference_in_changes_between_members_as_percent_of_their_mean_size": 4.3}, "PBEsol against HSE06": {"on_each_member's_sign": {"agree": 2, "disagree": 0}, "on_each_pair's_order": {"agree": 1, "disagree": 0}, "mean_difference": 0.025, "mean_absolute_difference_as_percent_of_the_mean_size": 5.9, "mean_absolute_difference_in_changes_between_members_as_percent_of_their_mean_size": 13.0}}}, {"quantity": "the change that the defect makes in an atom's O 1s binding energy, in eV, with the defect in charge −1", "methods_and_checks": ["XPS binding energies by ΔSCF in VASP 6.6.1, with plane waves to 420 eV and PAW potentials, in the screened hybrid HSE06, the meta-GGA r²SCAN and the GGA PBEsol, each self-consistent. A binding energy is the total energy with one core electron taken from one atom, less the ground state's, with the atoms held. The valence electrons relax about the hole. The hole is spherical and has no spin, and the other core electrons are frozen, so there are no multiplets, spin–orbit splittings, satellites or widths. The structures were relaxed beforehand in our DFT code's HSE06. The runs have the one k-point (¼, ¼, ¼). The electron leaves the cell, and the hole's periodic images are removed by this study's own solution of Komsa and Pasquarello's model, with the layers' calculated optical permittivities. That leaves a lone hole at its nearest interface, with the thick layer on each side going on for ever, and with any layer of under 8.5 Å between them as it is. No layer has free carriers. The defect has the lowest form that a search found near its site, from starts that were built by rule or proposed by learned potentials. It's named as it was built, and its bonds show what it became. Only a few of the added and near atoms have a hole. Most near ones were picked for a bond to an added atom or for the largest change of their potential in our DFT code, so they aren't typical. Each charge has the spin that a search for lower electronic states found in our DFT code, and keeps it with the hole. Of the charges that stayed at the defect, those given are up to three that HSE06 has lowest as the Fermi level crosses the gap of Si, with the one at its top, and the neutral one of a bare O vacancy. None under −4 was tried, and those over +4 only for some impurities and added protons. The defect's own images are removed by that model too, with static permittivities, and its cell is lined up with the clean stack at the far atoms. Each binding energy is calculated as a difference from the same line in a gas, and put on an absolute scale by the measured O 1s at 539.9 eV in H₂O (as given in Huang, J. Chem. Theory Comput., 20, 7990, 2024). A shift uses no measured value. The valence edge of Si is its bulk's, at the layer's middle in the clean stack, in each functional's own bands, and a crystal's includes spin–orbit coupling. Its distance from this cell's last filled level is our DFT code's, with r²SCAN's for PBEsol. A measurement from the Fermi level is higher by that level's height over the edge. Against measurements, this study's HSE06 values (r²SCAN's at metals) were off on average by 0.32 eV (28.4%) in 55 shifts of atoms at interfaces or defects (with the right sign in 50 of the 51 of 0.3 eV or more), 0.33 eV (12.1%) in 16 shifts between layers (with the right sign in 16 of the 16 of 0.3 eV or more) and 0.42 eV (42% of a typical shift of 1 eV) in 38 lines counted from another element's or from a metal's Fermi level. Our marks are 25% with nine right signs in ten for each of the first two groups, and 0.5 eV for the third. By those, the first misses. Without GeO₂'s values, whose miss led us to change Ge's PAW file, the first group was 0.29 eV (26.6%) off, and the first misses. 49 more measured values have no calculated one. A measured peak's assignment to a bonding is itself often inferred, and some were measured on another shell, as Ga's and Ge's 3d. Of the shifts in the first two groups, O's 12 were 0.50 eV (32.1%) off. As a test of the frozen core, HSE06's shifts between gas molecules were set against all-electron ΔSCF in PySCF: O 1s was, on average over 15 shifts, 0.02 eV (1%) off. Each value is one atom's, in one small model, and atoms of one bonding differ by a few tenths of an eV in a glass. The core is frozen but for the hole."], "members": [{"member": "+1.5%: a vacancy of Si (built at Si95), 2.1 Å into the Si from interface 1: O208, 2.2 Å from the defect's centre, with bonds to two Si", "note": "With the defect in charge −1, a neighbouring Si has moved into the vacant site; O208 lies 2.3 Å from its own site in the clean stack.", "HSE06": -1.06, "r²SCAN": -1.06, "PBEsol": -0.92}, {"member": "-1.5%: a vacancy of Si (built at Si95), 2.1 Å into the Si from interface 1: O208, 3.0 Å from the defect's centre, with bonds to two Si", "HSE06": -0.77, "r²SCAN": -0.77, "PBEsol": -0.72}], "agreement": {"margin": 0.1, "all methods": {"on_each_member's_sign": {"agree": 2, "disagree": 0}, "on_each_pair's_order": {"agree": 1, "disagree": 0}}, "r²SCAN against HSE06": {"on_each_member's_sign": {"agree": 2, "disagree": 0}, "on_each_pair's_order": {"agree": 1, "disagree": 0}, "mean_difference": 0.0, "mean_absolute_difference_as_percent_of_the_mean_size": 0.0, "mean_absolute_difference_in_changes_between_members_as_percent_of_their_mean_size": 0.0}, "PBEsol against HSE06": {"on_each_member's_sign": {"agree": 2, "disagree": 0}, "on_each_pair's_order": {"agree": 1, "disagree": 0}, "mean_difference": 0.095, "mean_absolute_difference_as_percent_of_the_mean_size": 10.4, "mean_absolute_difference_in_changes_between_members_as_percent_of_their_mean_size": 31.0}}}, {"quantity": "the change that the defect makes in an atom's Si 2p binding energy, in eV, with the defect in charge 0", "methods_and_checks": ["XPS binding energies by ΔSCF in VASP 6.6.1, with plane waves to 420 eV and PAW potentials, in the screened hybrid HSE06, the meta-GGA r²SCAN and the GGA PBEsol, each self-consistent. A binding energy is the total energy with one core electron taken from one atom, less the ground state's, with the atoms held. The valence electrons relax about the hole. The hole is spherical and has no spin, and the other core electrons are frozen, so there are no multiplets, spin–orbit splittings, satellites or widths. The structures were relaxed beforehand in our DFT code's HSE06. The runs have the one k-point (¼, ¼, ¼). The electron leaves the cell, and the hole's periodic images are removed by this study's own solution of Komsa and Pasquarello's model, with the layers' calculated optical permittivities. That leaves a lone hole at its nearest interface, with the thick layer on each side going on for ever, and with any layer of under 8.5 Å between them as it is. No layer has free carriers. The defect has the lowest form that a search found near its site, from starts that were built by rule or proposed by learned potentials. It's named as it was built, and its bonds show what it became. Only a few of the added and near atoms have a hole. Most near ones were picked for a bond to an added atom or for the largest change of their potential in our DFT code, so they aren't typical. Each charge has the spin that a search for lower electronic states found in our DFT code, and keeps it with the hole. Of the charges that stayed at the defect, those given are up to three that HSE06 has lowest as the Fermi level crosses the gap of Si, with the one at its top, and the neutral one of a bare O vacancy. None under −4 was tried, and those over +4 only for some impurities and added protons. The defect's own images are removed by that model too, with static permittivities, and its cell is lined up with the clean stack at the far atoms. Each binding energy is calculated as a difference from the same line in a gas, and put on an absolute scale by the measured Si 2p at 107.3 eV in SiH₄ (as given in Ozaki, arXiv:1607.05544, 2016). A shift uses no measured value. The valence edge of Si is its bulk's, at the layer's middle in the clean stack, in each functional's own bands, and a crystal's includes spin–orbit coupling. Its distance from this cell's last filled level is our DFT code's, with r²SCAN's for PBEsol. A measurement from the Fermi level is higher by that level's height over the edge. Against measurements, this study's HSE06 values (r²SCAN's at metals) were off on average by 0.32 eV (28.4%) in 55 shifts of atoms at interfaces or defects (with the right sign in 50 of the 51 of 0.3 eV or more), 0.33 eV (12.1%) in 16 shifts between layers (with the right sign in 16 of the 16 of 0.3 eV or more) and 0.42 eV (42% of a typical shift of 1 eV) in 38 lines counted from another element's or from a metal's Fermi level. Our marks are 25% with nine right signs in ten for each of the first two groups, and 0.5 eV for the third. By those, the first misses. Without GeO₂'s values, whose miss led us to change Ge's PAW file, the first group was 0.29 eV (26.6%) off, and the first misses. 49 more measured values have no calculated one. A measured peak's assignment to a bonding is itself often inferred, and some were measured on another shell, as Ga's and Ge's 3d. Of the shifts in the first two groups, Si's 36 were 0.20 eV (10.8%) off. As a test of the frozen core, HSE06's shifts between gas molecules were set against all-electron ΔSCF in PySCF: Si 2p was, on average over 5 shifts, 0.26 eV (12%) too large. Each value is one atom's, in one small model, and atoms of one bonding differ by a few tenths of an eV in a glass. The core is frozen but for the hole."], "members": [{"member": "+1.5%: a vacancy of Si (built at Si95), 2.1 Å into the Si from interface 1: Si84, 2.1 Å from the defect's centre, with bonds to three Si", "note": "With the defect in charge 0, a neighbouring Si has moved into the vacant site; O208 lies 2.1 Å from its own site in the clean stack.", "HSE06": -0.44, "r²SCAN": -0.45, "PBEsol": -0.38}, {"member": "+1.5%: a vacancy of Si (built at Si95), 2.1 Å into the Si from interface 1: Si90, 3.8 Å from the defect's centre, with bonds to two O and two Si", "note": "With the defect in charge 0, a neighbouring Si has moved into the vacant site; O208 lies 2.1 Å from its own site in the clean stack.", "HSE06": 0.91, "r²SCAN": 0.93, "PBEsol": 0.82}, {"member": "-1.5%: a vacancy of Si (built at Si95), 2.1 Å into the Si from interface 1: Si85, 2.2 Å from the defect's centre, with bonds to three Si", "HSE06": -1.11, "r²SCAN": -1.1, "PBEsol": -0.95}], "agreement": {"margin": 0.1, "all methods": {"on_each_member's_sign": {"agree": 3, "disagree": 0}, "on_each_pair's_order": {"agree": 3, "disagree": 0}}, "r²SCAN against HSE06": {"on_each_member's_sign": {"agree": 3, "disagree": 0}, "on_each_pair's_order": {"agree": 3, "disagree": 0}, "mean_difference": 0.00667, "mean_absolute_difference_as_percent_of_the_mean_size": 1.6}, "PBEsol against HSE06": {"on_each_member's_sign": {"agree": 3, "disagree": 0}, "on_each_pair's_order": {"agree": 3, "disagree": 0}, "mean_difference": 0.0433, "mean_absolute_difference_as_percent_of_the_mean_size": 12.6, "mean_absolute_difference_in_changes_between_members_as_percent_of_their_mean_size": 12.4}}}]}